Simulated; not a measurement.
{"formula": "La4IrSn8", "space_group": "Pmm2", "property": "Mössbauer parameters", "of": {"nucleus": "193Ir"}, "method": {"name": "r²SCAN", "program": "dft", "known_error": "These runs use's own PAW data, which differ from the ground state's."}, "notes": ["Spin–orbit coupling is left out, which can move the gradients at and beside Ir and Sn. In our tests it moved some heavy elements' by next to nothing, and Bi's in Bi₂Se₃ by over half."], "structure": {"cell": {"a": 4.511, "b": 4.596, "c": 17.924}, "sites": [["La", "1a", 0, 0, 0], ["La", "1b", 0, 0.5, 0.4958], ["La", "1c", 0.5, 0, 0.2057], ["La", "1d", 0.5, 0.5, 0.7112], ["Ir", "1a", 0, 0, 0.7899], ["Sn", "1a", 0, 0, 0.353], ["Sn", "1a", 0, 0, 0.6454], ["Sn", "1b", 0, 0.5, 0.1568], ["Sn", "1b", 0, 0.5, 0.8651], ["Sn", "1c", 0.5, 0, 0.5427], ["Sn", "1c", 0.5, 0, 0.8655], ["Sn", "1d", 0.5, 0.5, 0.0496], ["Sn", "1d", 0.5, 0.5, 0.3486]], "relaxed_in": "r²SCAN", "starting_structure": "a calculated one from the Alexandria database"}, "values": {"sites": {"Ir": {"isomer_shift_mm_per_s": -0.35, "quadrupole_splitting_mm_per_s": 0.41, "Vzz_1e21_V_per_m2": 2.44, "asymmetry": 0.8, "Vzz_axis": "along c (towards a neighbouring Sn)"}}}, "ground_state": {"method": "r²SCAN", "program": "dft", "energy_above_hull_meV_per_atom": 43, "magnetic_order": "none"}, "notes_on_the_results": {"notes": ["The parameters are for atoms at rest. Velocities are for the γ ray of 73 keV. The splitting has the sign of eQVzz, for the ground level's tabulated quadrupole moment Q of +751 mb (Stone, IAEA, INDC(NDS)-0833, 2021).", "At Ir, a coarser mesh of k-points changes the quadrupole splitting by 0.03 mm/s.", "By Löwdin's projections in the DFT code, Ir's d orbitals hold 8.21 electrons, and dxy + dx²−y² − (dxz + dyz)/2 − dz² is −0.04, with z along the axis of Vzz. These counts move charge from anions to cations, so they compare only between sites with like neighbours, and to about 0.03 electron. A positive imbalance makes Vzz more positive, but uneven p orbitals, which aren't counted, often outweigh it.", "The isomer shift is against Ir metal, from the density at the nucleus by a straight line that is fitted to the measured shifts of 7 sites. So few sites make the known error itself unsure, and five of them are complex ions, which we calculated in salts of our own choice."]}, "run_times": {"this_property": ["r²SCAN single point with electric field gradients (13 atoms, 504 k-points): 2.0 min on 4 vCPUs (Intel Xeon).", "r²SCAN single point with electric field gradients on a coarser k-mesh as a check (13 atoms, 224 k-points): 1.8 min on 4 vCPUs (Intel Xeon).", "r²SCAN single point (13 atoms, 224 k-points): 36 s on 16 vCPUs (AMD EPYC).", "Together these used 24 vCPU-minutes."]}}